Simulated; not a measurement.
{"material": "amorphous SiO₂/largely crystalline HfO₂ with an oxide layer of 50% Ga and 50% Gd", "family": "dipole layers between amorphous silica and largely crystalline hafnia", "design": {"dopant": "Ga", "codopant": "Gd", "share": 50}, "added_cations_1e14_per_cm2": {"Ga": 3.63, "Gd": 3.63}, "method": "Learned potentials made this structure. NEP89 quenched the two films, and PET-MAD relaxed them, and then, with every mass set to 25 u, melted the middle of the stack at 5000 K, held it at 3200 K for 4.5 ps, cooled it to 1400 K in 9 ps and then to 100 K, and relaxed it. r²SCAN in VASP at 420 eV (PAW, Γ point, dipole correction) then relaxed it for up to 12 steps, towards 0.12 eV/Å. Atoms tagged 0 stayed where the potentials put them, and those tagged 2 moved as one body. A threshold shift is the vacuum step of a blank, which is the same stack with a layer of HfO₂, less this stack's. The learned potential is poor for open 4f shells, so it melted Y in place of Gd, and only the DFT relaxation tells the two apart. There Gd is trivalent, with its 4f electrons held in the core, so their levels are left out of the gap. Our DFT code has no PAW file of Eu, Gd or Yb with 4f in the core, so VASP calculated these cells. The undoped ones are our DFT code's.", "check_against_measurements": "This method missed its check: for six elements, differences between mean shifts were 0.32 V off, where 0.25 was allowed and predicting no change gives 0.44. That supports a large change's direction, and not its size. The other quantities are unchecked. No measured shift was compared for Ga. Measured with Gd alone, in other stacks: about −0.35 V from a cap of unknown dose, though +0.11 V without the gate's silicon overlayer (Caraveo-Frescas et al., Applied Physics Letters, 2012).", "limits": "There is no silicon channel, gate metal or fixed charge, and the layer was put at the interface by hand. The potentials have no explicit long-range electrostatics. PET-MAD's energies favour large dipoles more than r²SCAN's do, so it probably exaggerates differences between layers. The slab's free faces can set its gap. The melt's height is fixed by an assumed volume for each oxide, which the added thickness mostly repeats.", "note": "This is one small glass. Its step scatters from glass to glass by 0.6 to 1.2 V, depending on the layer, so only the mean of many is a prediction. A state's shares are of its weight inside VASP's PAW spheres, and another division would give other shares.", "zero_of_the_shifts": "The blank only adds HfO₂ to HfO₂, which should shift nothing, yet its vacuum step lies 0.26 ± 0.05 V from that of the stack with no layer, for an unknown cause. So the zero of these shifts is unsure by about that much, and those from the blank were mostly more negative than the measured ones. This layer's mean shift is negative from the blank and positive from the stack with no layer, so the calculation doesn't show which way it moves a threshold.", "threshold_shift_of_all_cells_V": {"mean": -0.247, "standard_error": 0.072, "cells": 127, "mean_from_the_stack_with_no_layer": 0.017}, "r2SCAN": {"vacuum_step_hafnia_less_silica_eV": -1.896, "slab_gap_eV": 3.616, "highest_filled_state_shares": {"Si": 0.0, "O": 0.96, "Hf": 0.0, "Ga": 0.01, "Gd": 0.03}, "lowest_empty_state_shares": {"Si": 0.0, "O": 0.21, "Hf": 0.62, "Ga": 0.16, "Gd": 0.01}, "threshold_shift_V": -0.126, "largest_force_left_eV_per_angstrom": 0.128, "dopants": {"Ga": {"effective_coordination_number": 4.06, "oxygen_bond_angstrom": 1.889, "share_of_its_oxygens_on_Si": 0.36, "share_of_its_oxygens_on_Hf": 0.57}, "Gd": {"effective_coordination_number": 5.54, "oxygen_bond_angstrom": 2.3, "share_of_its_oxygens_on_Si": 0.57, "share_of_its_oxygens_on_Hf": 0.57}}, "Si_O_Si_bridges": 39, "oxygens_on_one_Si": 18, "O_O_bonds": 0}, "structure_from_the_learned_potentials": {"cell_angstrom": [10.5, 10.5, 29.0], "elements": "Si O Si O Si O Si Si O O O Si O Si O O O Si O O O O Si O Si O O O O Si O O O O O O Si Si Si Si Si O O O O O Si O O O O O O O O O Si O O O Si Si O O O Si O Si O O Si Si O O Hf Hf O O Hf O Hf O O O O Hf Hf O Hf O Hf O O Hf O O O O O Hf O Hf O O O O Hf O O O O Hf O O Hf O O Hf Hf O O Hf O Hf Hf O Hf O O O Hf O O O Hf O O O O O O Hf Hf O Ga Gd O O O O O Gd Ga O Ga O Gd O O O Gd Ga O O", "tags": "01010000111111011111110110011001001011101000011110000010000101001101001012122112212112211222111221112121111122121111221112221212122122122212122211111111111111111111", "positions_angstrom": [[3.743, 9.258, 7.37], [5.256, 3.911, 10.858], [0.996, 9.025, 6.528], [2.913, 4.301, 9.88], [5.669, 6.847, 7.536], [3.729, 0.395, 7.583], [1.188, 6.043, 6.209], [9.689, 3.949, 5.977], [6.265, 3.116, 16.037], [2.218, 6.408, 14.449], [9.855, 9.899, 18.084], [8.719, 1.093, 9.435], [1.755, 6.927, 9.995], [1.794, 5.345, 10.465], [6.398, 7.084, 8.961], [6.844, 7.22, 14.139], [10.366, 0.413, 12.145], [6.128, 4.698, 11.938], [0.338, 4.744, 10.027], [10.035, 8.474, 11.722], [5.197, 5.824, 12.709], [2.482, 0.687, 12.827], [3.985, 4.706, 6.33], [9.11, 7.636, 15.64], [3.991, 1.083, 12.306], [5.349, 4.508, 5.404], [6.988, 3.467, 7.238], [9.042, 2.102, 10.671], [5.116, 10.5, 12.465], [10.188, 5.199, 8.643], [9.614, 4.097, 7.605], [9.438, 2.49, 13.448], [8.946, 6.193, 8.927], [3.477, 3.138, 6.568], [7.964, 9.42, 12.825], [4.702, 2.614, 8.65], [5.361, 6.565, 14.162], [8.562, 9.134, 11.354], [4.1, 3.17, 10.052], [4.295, 1.884, 7.266], [8.486, 6.53, 16.59], [2.595, 9.152, 6.22], [4.532, 5.652, 7.58], [8.241, 4.316, 5.272], [0.747, 9.041, 8.139], [1.945, 5.396, 12.069], [1.371, 5.341, 13.572], [8.613, 10.113, 10.098], [7.846, 7.748, 10.922], [8.18, 1.117, 6.234], [0.695, 7.567, 5.861], [9.844, 1.242, 8.243], [0.072, 10.287, 6.04], [0.232, 5.026, 5.391], [1.624, 9.464, 10.66], [2.716, 5.594, 5.805], [6.854, 4.629, 6.086], [5.634, 1.477, 6.453], [7.288, 1.22, 8.644], [6.724, 3.741, 13.097], [9.772, 1.103, 6.592], [10.01, 2.017, 12.022], [5.046, 8.304, 7.033], [3.22, 8.6, 8.763], [7.298, 5.356, 10.972], [7.633, 6.533, 9.881], [6.85, 6.189, 6.596], [1.747, 8.456, 9.391], [0.929, 5.877, 7.82], [10.278, 2.436, 5.793], [0.768, 9.594, 12.031], [7.044, 1.832, 7.148], [4.622, 10.128, 18.16], [3.123, 3.099, 21.715], [5.742, 1.136, 17.074], [1.874, 6.591, 23.302], [5.978, 4.845, 23.726], [0.912, 2.784, 11.743], [3.245, 10.118, 19.604], [0.728, 4.842, 23.728], [1.875, 3.093, 23.302], [3.847, 1.934, 17.286], [8.373, 3.092, 21.716], [7.321, 0.87, 18.661], [9.353, 2.979, 18.115], [9.786, 8.341, 22.198], [7.125, 3.093, 23.302], [7.157, 8.374, 19.411], [3.784, 3.137, 19.152], [0.73, 8.342, 23.722], [4.537, 8.345, 22.197], [5.652, 10.095, 21.912], [4.224, 4.939, 20.103], [6.045, 4.703, 17.161], [4.11, 4.48, 17.599], [0.73, 1.343, 23.725], [8.372, 6.596, 21.715], [9.532, 1.28, 20.015], [0.628, 1.781, 16.516], [5.705, 8.424, 17.967], [3.171, 4.846, 23.674], [8.23, 6.528, 19.622], [0.4, 6.59, 21.912], [8.297, 5.005, 16.097], [4.182, 1.367, 20.121], [4.461, 8.368, 20.079], [8.477, 9.975, 19.578], [9.631, 4.993, 20.095], [0.402, 3.093, 21.911], [3.121, 10.092, 21.714], [10.27, 5.517, 13.737], [9.787, 4.841, 22.199], [1.788, 3.239, 19.014], [6.382, 9.567, 16.516], [2.506, 8.562, 14.842], [7.007, 6.778, 17.332], [8.422, 1.347, 23.673], [1.873, 10.092, 23.299], [0.519, 8.164, 18.23], [1.767, 0.433, 18.485], [2.894, 10.286, 15.605], [9.787, 1.344, 22.198], [5.979, 1.343, 23.727], [7.123, 6.594, 23.301], [7.852, 2.84, 19.435], [3.172, 8.343, 23.672], [3.292, 6.719, 19.611], [3.171, 1.345, 23.667], [4.178, 7.119, 17.8], [8.419, 4.844, 23.67], [4.537, 4.844, 22.198], [7.25, 4.85, 19.061], [8.422, 8.344, 23.674], [8.371, 10.095, 21.716], [0.37, 4.463, 18.519], [5.651, 3.094, 21.913], [3.122, 6.594, 21.715], [5.98, 8.346, 23.725], [1.615, 6.121, 18.671], [0.398, 10.092, 21.912], [5.053, 5.605, 15.44], [4.539, 1.343, 22.196], [7.125, 10.094, 23.303], [5.651, 6.595, 21.911], [2.328, 1.066, 16.724], [8.948, 7.298, 13.547], [9.499, 6.606, 17.963], [5.905, 1.014, 15.005], [5.971, 2.88, 18.526], [1.681, 3.84, 14.256], [4.426, 7.953, 14.34], [2.727, 5.733, 16.486], [5.788, 2.704, 14.262], [1.618, 7.942, 16.575], [2.112, 2.508, 13.066], [4.138, 2.469, 13.301], [9.93, 3.569, 15.246], [1.252, 8.898, 13.404], [1.959, 8.454, 19.548], [3.706, 1.814, 10.858], [6.167, 9.542, 14.125], [0.027, 1.255, 18.233], [0.744, 4.732, 16.614], [9.644, 8.203, 20.048]]}, "structure_after_r2SCAN": {"cell_angstrom": [10.5, 10.5, 29.0], "elements": "Si O Si O Si O Si Si O O O Si O Si O O O Si O O O O Si O Si O O O O Si O O O O O O Si Si Si Si Si O O O O O Si O O O O O O O O O Si O O O Si Si O O O Si O Si O O Si Si O O Hf Hf O O Hf O Hf O O O O Hf Hf O Hf O Hf O O Hf O O O O O Hf O Hf O O O O Hf O O O O Hf O O Hf O O Hf Hf O O Hf O Hf Hf O Hf O O O Hf O O O Hf O O O O O O Hf Hf O Ga Gd O O O O O Gd Ga O Ga O Gd O O O Gd Ga O O", "tags": "01010000111111011111110110011001001011101000011110000010000101001101001012122112212112211222111221112121111122121111221112221212122122122212122211111111111111111111", "positions_angstrom": [[3.743, 9.258, 7.37], [5.226, 3.998, 10.789], [0.996, 9.025, 6.528], [2.896, 4.324, 9.75], [5.669, 6.847, 7.536], [3.729, 0.395, 7.583], [1.188, 6.043, 6.209], [9.689, 3.949, 5.977], [6.536, 3.172, 15.906], [2.351, 6.49, 14.288], [10.111, 10.002, 17.897], [8.72, 1.119, 9.418], [1.734, 6.956, 9.988], [1.814, 5.364, 10.398], [6.398, 7.084, 8.961], [6.98, 7.253, 14.015], [10.392, 0.453, 12.088], [6.137, 4.755, 11.85], [0.337, 4.767, 10.034], [10.11, 8.52, 11.598], [5.241, 5.916, 12.597], [2.503, 0.678, 12.777], [3.985, 4.706, 6.33], [9.284, 7.754, 15.484], [4.014, 1.1, 12.262], [5.349, 4.508, 5.404], [6.988, 3.467, 7.238], [9.035, 2.126, 10.653], [5.147, 10.526, 12.399], [10.188, 5.199, 8.643], [9.614, 4.097, 7.605], [9.452, 2.52, 13.406], [8.946, 6.193, 8.927], [3.477, 3.138, 6.568], [8.062, 9.506, 12.73], [4.702, 2.614, 8.65], [5.492, 6.63, 14.044], [8.621, 9.166, 11.268], [4.082, 3.219, 10.008], [4.295, 1.884, 7.266], [8.657, 6.669, 16.448], [2.595, 9.152, 6.22], [4.532, 5.652, 7.58], [8.241, 4.316, 5.272], [0.747, 9.041, 8.139], [2.07, 5.363, 11.984], [1.5, 5.372, 13.485], [8.652, 10.12, 10.01], [7.897, 7.769, 10.888], [8.18, 1.117, 6.234], [0.695, 7.567, 5.861], [9.844, 1.242, 8.243], [0.072, 10.287, 6.04], [0.232, 5.026, 5.391], [1.701, 9.517, 10.634], [2.716, 5.594, 5.805], [6.854, 4.629, 6.086], [5.634, 1.477, 6.453], [7.288, 1.22, 8.644], [6.74, 3.793, 12.99], [9.772, 1.103, 6.592], [10.027, 2.052, 11.983], [5.046, 8.304, 7.033], [3.22, 8.6, 8.763], [7.338, 5.37, 10.923], [7.649, 6.556, 9.856], [6.85, 6.189, 6.596], [1.75, 8.48, 9.387], [0.929, 5.877, 7.82], [10.278, 2.436, 5.793], [0.819, 9.657, 11.983], [7.044, 1.832, 7.148], [4.84, 10.245, 17.983], [3.379, 3.236, 21.498], [5.974, 1.239, 16.955], [2.13, 6.728, 23.084], [6.234, 4.983, 23.508], [0.932, 2.81, 11.709], [3.476, 10.255, 19.41], [0.984, 4.979, 23.511], [2.131, 3.23, 23.084], [4.095, 2.066, 17.127], [8.629, 3.23, 21.498], [7.582, 1.008, 18.507], [9.584, 3.119, 17.905], [10.042, 8.478, 21.98], [7.381, 3.231, 23.085], [7.411, 8.516, 19.249], [4.034, 3.272, 18.986], [0.986, 8.479, 23.505], [4.793, 8.482, 21.98], [5.908, 10.232, 21.695], [4.466, 5.086, 19.914], [6.298, 4.784, 16.994], [4.371, 4.585, 17.458], [0.986, 1.481, 23.507], [8.628, 6.734, 21.498], [9.799, 1.408, 19.814], [0.862, 1.872, 16.324], [5.917, 8.541, 17.846], [3.427, 4.984, 23.456], [8.446, 6.66, 19.439], [0.656, 6.727, 21.695], [8.425, 5.146, 15.962], [4.438, 1.486, 19.926], [4.71, 8.492, 19.878], [8.73, 10.096, 19.373], [9.863, 5.125, 19.908], [0.658, 3.231, 21.694], [3.377, 10.23, 21.497], [10.398, 5.528, 13.64], [10.043, 4.979, 21.981], [2.048, 3.394, 18.825], [6.645, 9.678, 16.429], [2.63, 8.646, 14.685], [7.193, 6.902, 17.219], [8.678, 1.484, 23.456], [2.129, 10.229, 23.082], [0.744, 8.251, 18.07], [2.025, 0.603, 18.333], [3.1, 10.33, 15.475], [10.043, 1.481, 21.98], [6.235, 1.481, 23.51], [7.379, 6.731, 23.083], [8.107, 2.976, 19.251], [3.428, 8.481, 23.455], [3.515, 6.854, 19.41], [3.427, 1.482, 23.45], [4.396, 7.234, 17.626], [8.675, 4.982, 23.453], [4.793, 4.982, 21.981], [7.513, 4.964, 18.892], [8.678, 8.481, 23.456], [8.627, 10.232, 21.499], [0.606, 4.586, 18.363], [5.907, 3.231, 21.696], [3.378, 6.731, 21.498], [6.236, 8.484, 23.507], [1.813, 6.257, 18.525], [0.654, 10.23, 21.694], [5.239, 5.629, 15.299], [4.795, 1.481, 21.979], [7.381, 10.231, 23.085], [5.907, 6.733, 21.693], [2.588, 1.184, 16.543], [9.098, 7.313, 13.398], [9.696, 6.733, 17.794], [5.986, 1.085, 14.922], [6.22, 3.007, 18.379], [1.809, 3.893, 14.196], [4.554, 7.998, 14.276], [2.947, 5.812, 16.32], [5.854, 2.763, 14.178], [1.816, 8.035, 16.42], [2.158, 2.526, 13.009], [4.161, 2.467, 13.286], [10.027, 3.606, 15.2], [1.241, 8.931, 13.364], [2.215, 8.588, 19.334], [3.68, 1.896, 10.859], [6.306, 9.605, 14.041], [0.279, 1.359, 18.046], [0.912, 4.871, 16.476], [9.893, 8.327, 19.855]]}, "run_times": ["melt and quench of 2 cells with the learned potential PET-MAD, 64 runs (164 atoms): 2,057 to 6,006 s each on 4 vCPUs (AMD EPYC, Intel Xeon).", "r²SCAN relaxation in VASP, 128 runs (164 atoms): 803 to 10,857 s each on 16 vCPUs (AMD EPYC, Intel Xeon).", "HSE06 single point in VASP, 4 runs (164 atoms): 1,574 to 2,315 s each on 16 vCPUs (AMD EPYC, Intel Xeon)."]}